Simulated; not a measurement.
{"formula": "NaAl5Ti2O12", "space_group": "Pbam", "property": "spin–orbit splittings at the band edges", "method": {"name": "r²SCAN with spin–orbit coupling", "program": "dft", "known_error": "In our tests on 11 semiconductors with no atom heavier than tellurium, r²SCAN's split-off energies were typically 5% under the measured ones (in Carrier and Wei, arXiv:cond-mat/0403409), while its gaps are usually too narrow, and its spin splittings have had only one test against measurement (Sakano et al., arXiv:1205.3005)."}, "notes": ["The bands, and so the gap, were made self-consistent with spin–orbit coupling, with no atom moved.", "The crystal has an inversion, which with time reversal keeps every level twofold, so no band's spins are split.", "Coordinates of k are in the reciprocal axes of the conventional cell.", "The remaining notes are on the crystal's structure and ground state.", "In a wide-gap oxide of Ti, V, Nb, Ta, Mo or W, the gap in r²SCAN is typically 0 to 15% below the measured edge of absorption, by our tests."], "values": {"r²SCAN_gap_without_the_coupling_eV": 3.24, "r²SCAN_gap_with_the_coupling_eV": 3.24, "valence_top_at": "near k = (0.28, 0.06, 0)", "conduction_bottom_at": "Γ", "valence_spin_splitting_meV": 0, "valence_spin_splitting_coefficient_α_eV_Å": 0, "conduction_spin_splitting_meV": 0, "conduction_spin_splitting_coefficient_α_eV_Å": 0}, "structure": {"cell": {"a": 9.074, "b": 15.354, "c": 2.915}, "sites": [["Na", "2a", 0, 0, 0], ["Al", "2d", 0, 0.5, 0.5], ["Al", "4g", 0.1877, 0.3533, 0], ["Al", "4h", 0.0137, 0.8014, 0.5], ["Ti", "4g", 0.2328, 0.6428, 0], ["O", "4g", 0.1077, 0.5506, 0], ["O", "4g", 0.1051, 0.2472, 0], ["O", "4g", 0.1175, 0.8521, 0], ["O", "4h", 0.141, 0.7049, 0.5], ["O", "4h", 0.1317, 0.4058, 0.5], ["O", "4h", 0.131, 0.1053, 0.5]], "relaxed_in": "r²SCAN", "starting_structure": "a measured one from the Crystallography Open Database"}, "ground_state": {"method": "r²SCAN", "program": "dft", "energy_above_hull_meV_per_atom": 0, "magnetic_order": "none"}, "notes_on_the_results": {"notes": ["Without the coupling, neither edge is a threefold level that lies clear of the other bands, so no split-off energy is given."]}, "run_times": {"this_property": ["r²SCAN+SOC single point with band energies (40 atoms, 24 k-points, with a search for the band edges over many further k-points): 39 s on 16 vCPUs (AMD EPYC)."]}}